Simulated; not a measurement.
{"formula": "La2AlRhO6", "space_group": "Fm-3m", "property": "elastic stiffness", "method": {"name": "r²SCAN, from the stresses under strains of about 1% with the atoms relaxed, at 0 K", "program": "dft", "known_error": "In our tests of r²SCAN on semiconductors and insulators without moments, the bulk modulus was typically 6% from the measured one (167 crystals), and the shear modulus 4%, mostly too high (57)."}, "notes": ["The constants are the independent ones, in Voigt's notation.", "The first three moduli are a polycrystal's, as Hill's means of Reuss's and Voigt's bounds, and they give the sound speeds and the Debye temperature. The hydrostatic bulk modulus is a single crystal's, in the limit of zero pressure. The minimum conductivity is Cahill's estimate of what vibrations alone would carry in the same solid fully disordered, at high temperature, and isn't the crystal's.", "An elastically stable crystal can still have unstable vibrations.", "The remaining notes are on the crystal's structure and ground state.", "In our tests on compounds of Rh, Ir, Pd, Pt or Au with oxygen or a halogen, the gap in r²SCAN was typically 30 to 50% narrower than HSE06's, which may itself be too wide."], "structure": {"cell": {"a": 7.728}, "sites": [["La", "8c", 0.25, 0.25, 0.25], ["Al", "4a", 0, 0, 0], ["Rh", "4b", 0.5, 0.5, 0.5], ["O", "24e", 0.2415, 0, 0]], "relaxed_in": "r²SCAN", "starting_structure": "a calculated one from the Alexandria database"}, "values": {"bulk_modulus_GPa": 209, "shear_modulus_GPa": 96.3, "young_modulus_GPa": 250, "poisson_ratio": 0.3, "elastically_stable": true, "elastic_constants_GPa": {"C11": 399, "C12": 113, "C44": 73.6}, "density_g_per_cm3": 7.25, "hydrostatic_bulk_modulus_GPa": 209, "bulk_modulus_bounds_GPa": [209, 209], "shear_modulus_bounds_GPa": [91.3, 101], "universal_anisotropy_index": 0.55, "bulk_over_shear_modulus": 2.17, "young_moduli_along_x_y_z_GPa": [349, 349, 349], "linear_compressibilities_along_x_y_z_per_TPa": [1.6, 1.6, 1.6], "longitudinal_sound_speed_km_per_s": 6.82, "transverse_sound_speed_km_per_s": 3.65, "mean_sound_speed_km_per_s": 4.07, "debye_temperature_K": 536, "minimum_lattice_thermal_conductivity_W_per_m_K": 1.5}, "ground_state": {"method": "r²SCAN", "program": "dft", "energy_above_hull_meV_per_atom": 66, "magnetic_order": "none"}, "run_times": {"this_property": ["r²SCAN relaxation in a fixed cell for the elastic constants, 2 runs (10 atoms, 6×6×6 k-mesh, 4 steps): 25 to 56 s each on 4 vCPUs (Intel Xeon)."]}}